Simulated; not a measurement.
{"formula": "FeNi2Ir", "space_group": "Pmmn", "property": "relaxed structure and formation energy", "method": {"name": "r²SCAN", "program": "dft", "known_error": "On magnetic metals in our tests, it missed measured formation enthalpies by 0.08 eV per atom and volumes by 2% on average. Its competing phases and elements may have used any of our builds. Put on one zero, their energies agreed within 0.13 meV per atom in nine of ten, but about one magnetic run in fifty ended in another state."}, "notes": ["A learned potential took the relaxation's first steps, and DFT finished it. No distortion of lower symmetry was looked for, except any that an order of spins or orbitals brings, so the crystal may be unstable against one.", "The values with spin–orbit coupling rest on a further run, with no atom moved and the spins started along c. All the others leave it out.", "The hull is built from a list of measured and predicted phases of these elements, in the same method. Most of those were relaxed by a learned potential and then loosely by DFT, which in a few left the potential's cell as it was.", "In our tests the cohesive energies of 22 transition metals missed by 0.4 eV per atom on average, and a compound carries its elements' errors in proportion.", "The states at the Fermi level are averaged over about 0.1 eV.", "The formation energy is relative to ferromagnetic bcc Fe, ferromagnetic fcc Ni and fcc Ir.", "Our list of phases has no other structure of this formula, so none was compared.", "r²SCAN puts the magnetic metals Cr, Fe and Co too low in energy beside many of their compounds, so one that has been made can seem unstable, most of all where that element is among its competing phases. In our tests, the formation energies of CoSb, Co₂P, Zr₂Co, HfCo₂, FeGe, FeSi and Cr₃Si lay about 0.1 to 0.2 eV per atom above measured ones, but those of Pt's alloys with Cr or Fe (CrPt₃, FePt, FePt₃ and Fe₃Pt) lay about as far below.", "The magnetic orders were compared without spin–orbit coupling, which is strong on Ir, and can change which is lowest.", "r²SCAN can give a metal moments that are too large, or that the real one lacks, and can choose the wrong order."], "values": {"formation_energy_eV_per_atom": -0.1, "energy_above_hull_meV_per_atom": 25, "cohesive_energy_eV_per_atom": 5.37, "band_gap_eV": 0.0, "states_at_fermi_level_per_eV_per_atom": 0.38, "unenhanced_sommerfeld_coefficient_mJ_per_K2_per_mol_of_atoms": 0.9, "density_g_per_cm3": 12.69, "volume_Å3_per_atom": 11.96, "magnetic_order": "ferromagnetic", "kind_of_order_is_decided_in_this_method": true, "net_moment_μB_per_formula_unit": 5.38, "formation_energy_with_spin_orbit_eV_per_atom": -0.102, "band_gap_with_spin_orbit_eV": 0.0, "states_at_fermi_level_with_spin_orbit_per_eV_per_atom": 0.42, "dimensions_of_bonding": 3, "is_polar": false, "nearest_neighbours_Å": {"Ni–Ni": 2.53, "Fe–Ni": 2.54, "Ni–Ir": 2.55}, "neighbours": {"Fe": "8 Ni (2 at 2.54, 4 at 2.57 and 2 at 2.61 Å) and 4 Ir (2 at 2.56 and 2 at 2.57 Å) [anticuboctahedron]", "Ni": "4 Ni (2 at 2.53, 1 at 2.55 and 1 at 2.58 Å), 4 Fe (1 at 2.54, 2 at 2.57 and 1 at 2.61 Å) and 4 Ir (1 at 2.55, 2 at 2.56 and 1 at 2.62 Å) [anticuboctahedron]", "Ir": "8 Ni (2 at 2.55, 4 at 2.56 and 2 at 2.62 Å) and 4 Fe (2 at 2.56 and 2 at 2.57 Å) [anticuboctahedron]"}, "shortest_distances_of_other_pairs_Å": {"Ir–Ir": 3.63, "Fe–Fe": 3.64}, "lowest_mixture_of_other_formulas": [{"formula": "FeNi3", "space_group": "Pm-3m", "share_of_atoms": 0.667, "formation_energy_eV_per_atom": -0.13, "structure_is_from": "the Materials Project"}, {"formula": "FeIr7", "space_group": "Fm-3m", "share_of_atoms": 0.222, "formation_energy_eV_per_atom": -0.071, "structure_is_from": "Alexandria"}, {"formula": "FeIr", "space_group": "Pm-3m", "share_of_atoms": 0.111, "formation_energy_eV_per_atom": -0.2, "structure_is_by_analogy": true}], "energy_above_that_mixture_meV_per_atom": 25}, "structure": {"origin_choice": 2, "cell": {"a": 4.163, "b": 5.13, "c": 4.48}, "sites": [["Fe", "2a", 0.25, 0.25, 0.1696], ["Ni", "4e", 0.25, 0.0016, 0.6603], ["Ir", "2b", 0.25, 0.75, 0.1684]], "relaxed_in": "r²SCAN", "before_relaxation": {"source": "a calculated one from the Alexandria database", "space_group": "Pmmn", "origin_choice": 2, "cell": {"a": 4.19, "b": 5.158, "c": 4.518}, "sites": [["Fe", "2a", 0.25, 0.25, 0.1673], ["Ni", "4e", 0.25, 0.0006, 0.6605], ["Ir", "2b", 0.25, 0.75, 0.1681]]}}, "run_times": {"relaxation_and_ground_state": ["The learned potential PET-OMat, first guess at the structure, which DFT may not use (8 atoms): 13 s on 4 vCPUs (AMD EPYC).", "r²SCAN single point, 8 runs (8 atoms): from 9 s (336 k-points, light settings) to 22 s (336 k-points, spin-polarised, light settings) on 4 vCPUs, summing to 2.0 min.", "r²SCAN single point, 10 runs (spin-polarised): from 7 s (16 atoms, 168 k-points, light settings) to 64 s (16 atoms, 486 k-points) on 16 vCPUs (AMD EPYC), summing to 3.1 min.", "r²SCAN relaxation, 4 runs (spin-polarised): from 15 s (8 atoms, 420 k-points, 5 steps) to 30 s (16 atoms, 210 k-points, 6 steps) on 16 vCPUs (AMD EPYC), summing to 90 s.", "r²SCAN single point with band energies (8 atoms, 896 k-points, bands at 360 k-points, spin-polarised): 18 s on 16 vCPUs (AMD EPYC).", "r²SCAN single point with density of states (8 atoms, 216 k-points, 1,728-point k-mesh for the density of states, spin-polarised): 14 s on 16 vCPUs (AMD EPYC).", "r²SCAN+SOC single point with density of states (8 atoms, 216 k-points, 1,728-point k-mesh for the density of states): 34 s on 16 vCPUs (AMD EPYC).", "Together these used 1.7 vCPU-hours."]}}